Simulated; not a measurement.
{"formula": "Zn2TeSe", "space_group": "I-42d", "property": "piezoelectric response", "method": {"name": "r²SCAN+rVV10, from the Berry phases and stresses of strained cells, the Born charges and the vibrations at Γ, at 0 K, with the response to a field in r²SCAN", "program": "dft", "known_error": "In our tests of r²SCAN on three crystals like wurtzite, d₃₃ was 2 to 20% from the measured one, and a soft crystal's coefficients, or those whose electrons' and atoms' parts largely cancel, can be much further off."}, "notes": ["The coefficients are the independent ones of one domain, in Voigt's notation, with x along a and y in the plane of a and b. e is for a held strain, and d for a free crystal.", "The values leave out spin–orbit coupling.", "The remaining notes are on the crystal's structure and ground state.", "The gap in r²SCAN+rVV10 is typically 20 to 30% too narrow, by our tests.", "With spin–orbit coupling a gap in r²SCAN+rVV10 is usually too narrow, so it needn't be nearer the real one than the gap without."], "caution": "Some of these results are doubtful; see the notes after them.", "structure": {"cell": {"a": 5.86, "c": 11.714}, "sites": [["Zn", "8d", 0.2739, 0.25, 0.125], ["Te", "4a", 0, 0, 0], ["Se", "4b", 0, 0, 0.5]], "relaxed_in": "r²SCAN+rVV10", "starting_structure": "a calculated one from the Alexandria database"}, "values": {"largest_longitudinal_e_C_per_m2": 0.02, "largest_longitudinal_d_pC_per_N": 0.3, "largest_shear_d_pC_per_N": 0.6, "size_of_hydrostatic_d_pC_per_N": 0.0, "largest_longitudinal_g_mV_m_per_N": 3.1, "largest_thickness_coupling_k2_percent": 0.0, "largest_shear_thickness_coupling_k2_percent": 0.0, "largest_clamped_film_e31f_C_per_m2": 0.02, "largest_harvesting_figure_GPa": 0.0, "e_C_per_m2": {"e14": 0.02, "e36": 0.02}, "d_pC_per_N": {"d14": 0.4, "d36": 0.6}, "elastic_constants_GPa": {"C11": 82.3, "C12": 48.0, "C13": 48.4, "C33": 82.4, "C44": 37.8, "C66": 37.1}}, "ground_state": {"method": "r²SCAN+rVV10", "program": "dft", "energy_above_hull_meV_per_atom": 14, "magnetic_order": "none"}, "notes_on_the_results": {"notes": ["The longitudinal e is largest in size along (x, y, z) = (0.58, 0.58, 0.58), at +0.02 C/m². Of that, +0.78 comes from the electrons with the atoms held, and −0.76 from the atoms' shifts.", "A plate's most nearly longitudinal thickness vibration has a coupling k² of under 0.1%, however the plate is cut. A shear thickness vibration's k² is under 0.1% in any cut.", "In a film that its substrate holds in the plane, the transverse coefficient e₃₁,f, which is the charge on its faces for a stretch in the plane, is up to 0.02 C/m² in size, with the film's normal along c. The harvesting figure e₃₁,f²/ε is under 0.1 GPa.", "In size, the largest longitudinal d is 0.3 pC/N, along (x, y, z) = (0.58, 0.58, 0.58). The largest voltage coefficient g of a plate with electrodes on its faces, which is d over the free crystal's permittivity, both along its normal, is 3.1 mV m/N, along (x, y, z) = (0.58, 0.58, 0.58). The largest shear coefficient of any cut is 0.6 pC/N in size, with the field along c, and the shear in the plane normal to the field. The crystal isn't polar, so an equal pressure on all sides gives no polarisation.", "No total e here reaches 0.1 C/m², and two programs' values can differ by 0.02 C/m², so e and the figures that follow from it are rough.", "The remaining notes are on the crystal's structure and ground state.", "Learned potentials relaxed some other structures of this formula and put them higher, and DFT didn't calculate them, so one may still be lower."]}, "run_times": {"this_property": ["r²SCAN+rVV10 finite-difference Γ-point phonons with their ground state (8 atoms, 75 k-points): 2.0 min on 16 vCPUs (Intel Xeon).", "r²SCAN DFPT permittivity and Born charges with their ground state (8 atoms, 75 k-points, 672-point k-mesh for the field's response in a reduced basis): 3.9 min on 16 vCPUs (Intel Xeon).", "r²SCAN+rVV10 single point with Berry-phase polarisation, 5 runs (8 atoms, 6×6×6 k-mesh): 60 to 99 s each on 4 vCPUs (Intel Xeon), summing to 6.3 min.", "Together these used 2.0 vCPU-hours."]}}